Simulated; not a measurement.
{"formula": "CsPb2PuBr8", "space_group": "P2/m", "property": "effective masses", "method": {"name": "r²SCAN+rVV10 without spin–orbit coupling or phonons, as the bare bands' conductivity masses, averaged over each edge's carriers at 300 K", "program": "The DFT code and BoltzTraP2 26.3.1"}, "notes": ["A carrier's mass is the harmonic mean over directions.", "The distance to the next band is the least at one k-point, among the states within 0.1 eV of the edge.", "A density-of-states mass is that of one band with both spins which would hold as many carriers.", "The moments are held in their order, which a real crystal may have lost at 300 K. Another order, even of nearly the same energy, can halve or double a heavy mass.", "Values are capped at 50 mₑ. A heavier mass is only rough, and the interpolation's noise can make it far too light.", "In reality an actinide's 5f bands are much changed by spin–orbit coupling and by correlation, which are left out, so the figures for any edge that is made of them are only a rough guide.", "Coordinates of k are in the reciprocal axes of the conventional cell.", "The remaining notes are on the crystal's structure and ground state.", "A partly filled 5f shell has several states in r²SCAN, and a calculation can end in one that is up to 0.1 eV per atom above the lowest, with another gap and another ranking of the magnetic orders.", "r²SCAN puts the filled 5f levels of plutonium too high and the empty ones too low, so the real gap may be much wider than r²SCAN's, as it was by 1.5 to 2 eV in our tests of three dioxides.", "With spin–orbit coupling a gap in r²SCAN+rVV10 is usually too narrow, so it needn't be nearer the real one than the gap without.", "r²SCAN+rVV10 can choose the wrong magnetic order, or give one to a crystal that really has none."], "caution": "Some of these results are doubtful; see the notes after them.", "values": {"electron_mass_mₑ": 11, "electron_masses_by_direction_mₑ": {"along [101]": 3.8, "along [10−1]": "over 50", "along b": "over 50"}, "electron_density_of_states_mass_mₑ": 8.3, "effective_density_of_conduction_states_at_300_K_per_cm3": 6e+20, "conduction_bottom_at": "zone-boundary point k = (0.5, 0.5, −0.5)", "distance_to_the_next_conduction_band_of_its_spin_eV": 0.0, "distance_to_the_conduction_bottom_of_the_other_spin_eV": 1.05, "hole_mass_mₑ": "over 50", "hole_masses_by_direction_mₑ": {"at 16° from c": 44, "at 16° from the normal to the bc plane": "over 50", "along b": "over 50"}, "hole_density_of_states_mass_mₑ": 11, "effective_density_of_valence_states_at_300_K_per_cm3": 9.4e+20, "valence_top_at": "zone-boundary point k = (0, 0.5, 0)", "distance_to_the_next_valence_band_of_its_spin_eV": 0.18, "distance_to_the_valence_top_of_the_other_spin_eV": 1.3}, "structure": {"cell": {"a": 7.048, "b": 9.412, "c": 6.938, "beta": 90.91}, "sites": [["Cs", "1a", 0, 0, 0], ["Pb", "2l", 0.5, 0.2498, 0.5], ["Pu", "1b", 0, 0.5, 0], ["Br", "2m", 0.2557, 0, 0.5799], ["Br", "2n", 0.236, 0.5, 0.6556], ["Br", "4o", 0.2651, 0.2922, 0.1373]], "relaxed_in": "r²SCAN+rVV10", "starting_structure": "a calculated one from the Alexandria database"}, "ground_state": {"method": "r²SCAN+rVV10", "program": "dft", "energy_above_hull_meV_per_atom": 97, "magnetic_order": "ferromagnetic", "kind_of_order_is_decided_in_this_method": false}, "notes_on_the_results": {"notes": ["The conduction band comes within 0.02 eV of its bottom at the zone-boundary point k = (0, 0.5, 0) too.", "Electrons, whose edge lies at the zone-boundary point k = (0.5, 0.5, −0.5): 3.81 mₑ along [101], 78 along [10−1] and 170 along b, with a harmonic mean of 10.7. Their band comes within 0.02 eV of that edge at the zone-boundary point k = (0, 0.5, 0), where the gap counts as direct. Their density-of-states mass, that of one band with both spins which would hold as many carriers as all their valleys do, is 8.33 mₑ. At the edge's own wavevector, the next band of its spin lies 0.08 eV higher. Among the states within 0.1 eV of the edge, that vertical distance falls to zero. The other spin's edge lies about 1.05 eV higher.", "Holes, whose edge lies at the zone-boundary point k = (0, 0.5, 0): 44.2 mₑ at 16° from c, 110 at 16° from the normal to the bc plane and 2900 along b, with a harmonic mean of 94. Their density-of-states mass, that of one band with both spins which would hold as many carriers as all their valleys do, is 11.2 mₑ. At the edge's own wavevector, the next band of its spin lies 0.23 eV lower. Among the states within 0.1 eV of the edge, that vertical distance falls to about 0.18 eV. The other spin's edge lies about 1.30 eV lower.", "HSE06 puts the valence top at Γ, so the holes' masses may differ from these.", "The gap of these bands, 0.88 eV, is well under HSE06's, 3.29, so their edges may be other states than the real ones, or have other shapes.", "The remaining notes are on the crystal's structure and ground state.", "The ground state's moments on plutonium are the spins alone, without the orbital moments that spin–orbit coupling brings. The real moments on plutonium, and their order, may be quite different, or they may vanish.", "The magnetic order is undecided, since the lowest states are too close to rank with confidence."], "on_the_method": {"known_error": "We have no test on magnets or on bands as narrow as its electrons' and holes', whose masses depend strongly on the functional, and whose real carriers often hop as small polarons."}}, "run_times": {"this_property": ["r²SCAN+rVV10 single point with band energies, 5 runs (12 atoms, 96 k-points, spin-polarised): from 44 s (bands at 75 k-points) to 4.7 min (bands at 237 k-points) on 16 vCPUs, summing to 12 min.", "BoltzTraP2, band interpolation and Boltzmann transport (12 atoms, 4 bands, 320 irreducible k-points): 3 s on 4 vCPUs (AMD EPYC).", "Together these used 3.1 vCPU-hours."]}}